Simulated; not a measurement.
{"series": "A free film of tetragonal (P4₂/nmc) Hf0.5Zr0.5O2 with (101) faces, at its crystal's own lattice, with 4 × (O replaced by 2 F) on each face of the cell", "what_changes": "the thickness", "about": "These values are gathered from the members' own records, and the series may have further members that aren't given here. A pair of members is compared in the methods that have both. The methods disagree on it if two put it in opposite orders, each by more than any stated margin, and it's otherwise too close to tell if one is within that margin. Signs are counted likewise. A percentage is null where the mean size is within the margin. Agreement between methods doesn't show that they're right.", "quantities": [{"quantity": "the mean surface energy of its two faces, against free HF and H2O at 0 K, in J/m²", "methods_and_checks": ["Single points, in VASP unless another code is named, on r²SCAN+rVV10 structures that the learned potential PET-MAD searched, at 0 K with static nuclei. One-shot HSE06 is HSE06's energy and levels on r²SCAN+rVV10's orbitals, without self-consistency. It hasn't been checked against measurements. A search with twice the effort, from another seed, found a lower form, by over 0.02 J/m², in 3 of 34 films with an ending or moved ions that keep their phase. The largest gain was 0.09 J/m², or 8% of their mean surface energy. The records give the forms so found, but a film with no such start may have missed as much."], "members": [{"member": "2 layers", "note": "It has left its phase, as it was cut."}, {"member": "3 layers", "note": "A film that we count as having left this phase is 0.06 J/m² lower in r²SCAN+rVV10. It was cut through a plane of cations, which left at least one face grooved or stepped, with its outer plane only partly filled. Its layers here are equal groups of cations in order of their heights as cut, and one may span two planes. It's so thin that our marks say little about its phase. It lies on another cut of the crystal than the one that breaks the fewest bonds, on which it ended higher or left its phase. Like films may lie on either cut, and a difference between them can be mainly due to that. The bare film that its change counts from lies on another cut of the crystal, so that change includes rearranging the film from one cut to the other. The bare film that its change counts from is only metastable, 0.02 J/m² over one that has left the phase, in r²SCAN+rVV10.", "r²SCAN+rVV10": -1.109, "r²SCAN": -1.3, "PBEsol": -1.064, "LDA": -1.148, "one-shot HSE06": -1.193, "HSE06": -1.199}, {"member": "5 layers", "note": "A film that we count as having left this phase is 0.09 J/m² lower in r²SCAN+rVV10. The lowest form with which it passes our marks differs from those of the like films of HfO2 and ZrO2. The bare film that its change counts from is only metastable, 0.03 J/m² over one that has left the phase, in r²SCAN+rVV10.", "r²SCAN+rVV10": -1.093, "r²SCAN": -1.244, "PBEsol": -0.963, "LDA": -1.136, "one-shot HSE06": -1.021}, {"member": "8 layers", "note": "A film that we count as having left this phase is 0.16 J/m² lower in r²SCAN+rVV10. Any faces with which it leaves its phase are passed over, so its faces needn't be those that it has at other thicknesses. It was cut through a plane of cations, which left at least one face grooved or stepped, with its outer plane only partly filled. Its layers here are equal groups of cations in order of their heights as cut, and one may span two planes. It lies on another cut of the crystal than the one that breaks the fewest bonds, on which it ended higher or left its phase. Like films may lie on either cut, and a difference between them can be mainly due to that. The bare film that its change counts from lies on another cut of the crystal, so that change includes rearranging the film from one cut to the other.", "r²SCAN+rVV10": -1.046, "r²SCAN": -1.239, "PBEsol": -1.014, "LDA": -1.117, "one-shot HSE06": -1.136}], "agreement": {"margin": 0.02, "all methods": {"on_each_member's_sign": {"agree": 3, "disagree": 0}, "on_each_pair's_order": {"agree": 1, "disagree": 1, "too_close_to_tell": 1}}, "r²SCAN against r²SCAN+rVV10": {"on_each_member's_sign": {"agree": 3, "disagree": 0}, "on_each_pair's_order": {"agree": 1, "disagree": 0, "too_close_to_tell": 2}, "mean_difference": -0.178, "mean_absolute_difference_as_percent_of_the_mean_size": 16.5, "mean_absolute_difference_in_changes_between_members_as_percent_of_their_mean_size": 66.7}, "PBEsol against r²SCAN+rVV10": {"on_each_member's_sign": {"agree": 3, "disagree": 0}, "on_each_pair's_order": {"agree": 1, "disagree": 1, "too_close_to_tell": 1}, "mean_difference": 0.069, "mean_absolute_difference_as_percent_of_the_mean_size": 6.4, "mean_absolute_difference_in_changes_between_members_as_percent_of_their_mean_size": 155.6}, "LDA against r²SCAN+rVV10": {"on_each_member's_sign": {"agree": 3, "disagree": 0}, "on_each_pair's_order": {"agree": 1, "disagree": 0, "too_close_to_tell": 2}, "mean_difference": -0.051, "mean_absolute_difference_as_percent_of_the_mean_size": 4.7, "mean_absolute_difference_in_changes_between_members_as_percent_of_their_mean_size": 50.8}, "one-shot HSE06 against r²SCAN+rVV10": {"on_each_member's_sign": {"agree": 3, "disagree": 0}, "on_each_pair's_order": {"agree": 1, "disagree": 1, "too_close_to_tell": 1}, "mean_difference": -0.034, "mean_absolute_difference_as_percent_of_the_mean_size": 7.6, "mean_absolute_difference_in_changes_between_members_as_percent_of_their_mean_size": 257.1}}}, {"quantity": "the film's energy over the compound's usual crystal, against free HF and H2O at 0 K, in meV per cation", "methods_and_checks": ["Single points, in VASP unless another code is named, on r²SCAN+rVV10 structures that the learned potential PET-MAD searched, at 0 K with static nuclei. One-shot HSE06 is HSE06's energy and levels on r²SCAN+rVV10's orbitals, without self-consistency. It hasn't been checked against measurements. A search with twice the effort, from another seed, found a lower form, by over 0.02 J/m², in 3 of 34 films with an ending or moved ions that keep their phase. The largest gain was 0.09 J/m², or 8% of their mean surface energy. The records give the forms so found, but a film with no such start may have missed as much."], "members": [{"member": "2 layers", "note": "It has left its phase, as it was cut.", "r²SCAN+rVV10": -804.5, "r²SCAN": -901.4, "PBEsol": -714.1, "LDA": -832.8, "one-shot HSE06": -791.4, "HSE06": -796.2}, {"member": "3 layers", "note": "A film that we count as having left this phase is 0.06 J/m² lower in r²SCAN+rVV10. It was cut through a plane of cations, which left at least one face grooved or stepped, with its outer plane only partly filled. Its layers here are equal groups of cations in order of their heights as cut, and one may span two planes. It's so thin that our marks say little about its phase. It lies on another cut of the crystal than the one that breaks the fewest bonds, on which it ended higher or left its phase. Like films may lie on either cut, and a difference between them can be mainly due to that. The bare film that its change counts from lies on another cut of the crystal, so that change includes rearranging the film from one cut to the other. The bare film that its change counts from is only metastable, 0.02 J/m² over one that has left the phase, in r²SCAN+rVV10.", "r²SCAN+rVV10": -425.1, "r²SCAN": -495.4, "PBEsol": -392.1, "LDA": -453.9, "one-shot HSE06": -433.8, "HSE06": -437.3}, {"member": "5 layers", "note": "A film that we count as having left this phase is 0.09 J/m² lower in r²SCAN+rVV10. The lowest form with which it passes our marks differs from those of the like films of HfO2 and ZrO2. The bare film that its change counts from is only metastable, 0.03 J/m² over one that has left the phase, in r²SCAN+rVV10.", "r²SCAN+rVV10": -212.7, "r²SCAN": -235.9, "PBEsol": -164.4, "LDA": -234.9, "one-shot HSE06": -161.5}, {"member": "8 layers", "note": "A film that we count as having left this phase is 0.16 J/m² lower in r²SCAN+rVV10. Any faces with which it leaves its phase are passed over, so its faces needn't be those that it has at other thicknesses. It was cut through a plane of cations, which left at least one face grooved or stepped, with its outer plane only partly filled. Its layers here are equal groups of cations in order of their heights as cut, and one may span two planes. It lies on another cut of the crystal than the one that breaks the fewest bonds, on which it ended higher or left its phase. Like films may lie on either cut, and a difference between them can be mainly due to that. The bare film that its change counts from lies on another cut of the crystal, so that change includes rearranging the film from one cut to the other.", "r²SCAN+rVV10": -89.1, "r²SCAN": -103.7, "PBEsol": -71.7, "LDA": -111.8, "one-shot HSE06": -73.9}], "agreement": {"margin": 3.0, "all methods": {"on_each_member's_sign": {"agree": 4, "disagree": 0}, "on_each_pair's_order": {"agree": 6, "disagree": 0}}, "r²SCAN against r²SCAN+rVV10": {"on_each_member's_sign": {"agree": 4, "disagree": 0}, "on_each_pair's_order": {"agree": 6, "disagree": 0}, "mean_difference": -51.2, "mean_absolute_difference_as_percent_of_the_mean_size": 13.4, "mean_absolute_difference_in_changes_between_members_as_percent_of_their_mean_size": 12.5}, "PBEsol against r²SCAN+rVV10": {"on_each_member's_sign": {"agree": 4, "disagree": 0}, "on_each_pair's_order": {"agree": 6, "disagree": 0}, "mean_difference": 47.3, "mean_absolute_difference_as_percent_of_the_mean_size": 12.3, "mean_absolute_difference_in_changes_between_members_as_percent_of_their_mean_size": 9.9}, "LDA against r²SCAN+rVV10": {"on_each_member's_sign": {"agree": 4, "disagree": 0}, "on_each_pair's_order": {"agree": 6, "disagree": 0}, "mean_difference": -25.5, "mean_absolute_difference_as_percent_of_the_mean_size": 6.7, "mean_absolute_difference_in_changes_between_members_as_percent_of_their_mean_size": 1.1}, "one-shot HSE06 against r²SCAN+rVV10": {"on_each_member's_sign": {"agree": 4, "disagree": 0}, "on_each_pair's_order": {"agree": 6, "disagree": 0}, "mean_difference": 17.7, "mean_absolute_difference_as_percent_of_the_mean_size": 5.8, "mean_absolute_difference_in_changes_between_members_as_percent_of_their_mean_size": 7.7}, "HSE06 against r²SCAN+rVV10": {"on_each_member's_sign": {"agree": 2, "disagree": 0}, "on_each_pair's_order": {"agree": 1, "disagree": 0}, "mean_difference": -1.95, "mean_absolute_difference_as_percent_of_the_mean_size": 1.7, "mean_absolute_difference_in_changes_between_members_as_percent_of_their_mean_size": 5.4}}}, {"quantity": "the film's gap, in eV", "methods_and_checks": ["Single points, in VASP unless another code is named, on r²SCAN+rVV10 structures that the learned potential PET-MAD searched, at 0 K with static nuclei. One-shot HSE06 is HSE06's energy and levels on r²SCAN+rVV10's orbitals, without self-consistency. The crystals' ionisation energies in HSE06, one-shot or self-consistent, against 9 from photoemission on oxides and GaN: 7% off on average (our mark is 10%), and 3 are too large in size; the changes between them are 71% off (mark 50%), and 24 of 27 go the right way. This missed our marks. A search with twice the effort, from another seed, found a lower form, by over 0.02 J/m², in 3 of 34 films with an ending or moved ions that keep their phase. The largest gain was 0.09 J/m², or 8% of their mean surface energy. The records give the forms so found, but a film with no such start may have missed as much. One-shot gaps are wider than self-consistent ones by 10% in TiO2, 32% in CeO2, and within 5% of them in our other compounds that had both."], "members": [{"member": "2 layers", "note": "It has left its phase, as it was cut.", "r²SCAN+rVV10": 5.38, "one-shot HSE06": 6.74, "HSE06": 6.64}, {"member": "3 layers", "note": "A film that we count as having left this phase is 0.06 J/m² lower in r²SCAN+rVV10. It was cut through a plane of cations, which left at least one face grooved or stepped, with its outer plane only partly filled. Its layers here are equal groups of cations in order of their heights as cut, and one may span two planes. It's so thin that our marks say little about its phase. It lies on another cut of the crystal than the one that breaks the fewest bonds, on which it ended higher or left its phase. Like films may lie on either cut, and a difference between them can be mainly due to that. The bare film that its change counts from lies on another cut of the crystal, so that change includes rearranging the film from one cut to the other. The bare film that its change counts from is only metastable, 0.02 J/m² over one that has left the phase, in r²SCAN+rVV10.", "r²SCAN+rVV10": 5.03, "one-shot HSE06": 6.33, "HSE06": 6.23}, {"member": "5 layers", "note": "A film that we count as having left this phase is 0.09 J/m² lower in r²SCAN+rVV10. The lowest form with which it passes our marks differs from those of the like films of HfO2 and ZrO2. The bare film that its change counts from is only metastable, 0.03 J/m² over one that has left the phase, in r²SCAN+rVV10.", "r²SCAN+rVV10": 4.56, "one-shot HSE06": 5.8}, {"member": "8 layers", "note": "A film that we count as having left this phase is 0.16 J/m² lower in r²SCAN+rVV10. Any faces with which it leaves its phase are passed over, so its faces needn't be those that it has at other thicknesses. It was cut through a plane of cations, which left at least one face grooved or stepped, with its outer plane only partly filled. Its layers here are equal groups of cations in order of their heights as cut, and one may span two planes. It lies on another cut of the crystal than the one that breaks the fewest bonds, on which it ended higher or left its phase. Like films may lie on either cut, and a difference between them can be mainly due to that. The bare film that its change counts from lies on another cut of the crystal, so that change includes rearranging the film from one cut to the other.", "r²SCAN+rVV10": 4.91, "one-shot HSE06": 6.13}], "agreement": {"margin": 0.05, "all methods": {"on_each_member's_sign": {"agree": 4, "disagree": 0}, "on_each_pair's_order": {"agree": 6, "disagree": 0}}, "one-shot HSE06 against r²SCAN+rVV10": {"on_each_member's_sign": {"agree": 4, "disagree": 0}, "on_each_pair's_order": {"agree": 6, "disagree": 0}, "mean_difference": 1.28, "mean_absolute_difference_as_percent_of_the_mean_size": 25.8, "mean_absolute_difference_in_changes_between_members_as_percent_of_their_mean_size": 18.6}, "HSE06 against r²SCAN+rVV10": {"on_each_member's_sign": {"agree": 2, "disagree": 0}, "on_each_pair's_order": {"agree": 1, "disagree": 0}, "mean_difference": 1.23, "mean_absolute_difference_as_percent_of_the_mean_size": 23.6, "mean_absolute_difference_in_changes_between_members_as_percent_of_their_mean_size": 17.1}}}, {"quantity": "the crystal's ionisation energy through the film's faces, as their mean, in eV", "methods_and_checks": ["Single points, in VASP unless another code is named, on r²SCAN+rVV10 structures that the learned potential PET-MAD searched, at 0 K with static nuclei. One-shot HSE06 is HSE06's energy and levels on r²SCAN+rVV10's orbitals, without self-consistency. The crystals' ionisation energies in HSE06, one-shot or self-consistent, against 9 from photoemission on oxides and GaN: 7% off on average (our mark is 10%), and 3 are too large in size; the changes between them are 71% off (mark 50%), and 24 of 27 go the right way. This missed our marks. A search with twice the effort, from another seed, found a lower form, by over 0.02 J/m², in 3 of 34 films with an ending or moved ions that keep their phase. The largest gain was 0.09 J/m², or 8% of their mean surface energy. The records give the forms so found, but a film with no such start may have missed as much. One-shot gaps are wider than self-consistent ones by 10% in TiO2, 32% in CeO2, and within 5% of them in our other compounds that had both."], "members": [{"member": "2 layers", "note": "It has left its phase, as it was cut."}, {"member": "3 layers", "note": "A film that we count as having left this phase is 0.06 J/m² lower in r²SCAN+rVV10. It was cut through a plane of cations, which left at least one face grooved or stepped, with its outer plane only partly filled. Its layers here are equal groups of cations in order of their heights as cut, and one may span two planes. It's so thin that our marks say little about its phase. It lies on another cut of the crystal than the one that breaks the fewest bonds, on which it ended higher or left its phase. Like films may lie on either cut, and a difference between them can be mainly due to that. The bare film that its change counts from lies on another cut of the crystal, so that change includes rearranging the film from one cut to the other. The bare film that its change counts from is only metastable, 0.02 J/m² over one that has left the phase, in r²SCAN+rVV10.", "r²SCAN+rVV10": 9.05, "one-shot HSE06": 9.75, "HSE06": 9.87}, {"member": "5 layers", "note": "A film that we count as having left this phase is 0.09 J/m² lower in r²SCAN+rVV10. The lowest form with which it passes our marks differs from those of the like films of HfO2 and ZrO2. The bare film that its change counts from is only metastable, 0.03 J/m² over one that has left the phase, in r²SCAN+rVV10.", "r²SCAN+rVV10": 9.38, "one-shot HSE06": 10.08}, {"member": "8 layers", "note": "A film that we count as having left this phase is 0.16 J/m² lower in r²SCAN+rVV10. Any faces with which it leaves its phase are passed over, so its faces needn't be those that it has at other thicknesses. It was cut through a plane of cations, which left at least one face grooved or stepped, with its outer plane only partly filled. Its layers here are equal groups of cations in order of their heights as cut, and one may span two planes. It lies on another cut of the crystal than the one that breaks the fewest bonds, on which it ended higher or left its phase. Like films may lie on either cut, and a difference between them can be mainly due to that. The bare film that its change counts from lies on another cut of the crystal, so that change includes rearranging the film from one cut to the other.", "r²SCAN+rVV10": 9.07, "one-shot HSE06": 9.77}], "agreement": {"margin": 0.05, "all methods": {"on_each_member's_sign": {"agree": 3, "disagree": 0}, "on_each_pair's_order": {"agree": 2, "disagree": 0, "too_close_to_tell": 1}}, "one-shot HSE06 against r²SCAN+rVV10": {"on_each_member's_sign": {"agree": 3, "disagree": 0}, "on_each_pair's_order": {"agree": 2, "disagree": 0, "too_close_to_tell": 1}, "mean_difference": 0.7, "mean_absolute_difference_as_percent_of_the_mean_size": 7.6, "mean_absolute_difference_in_changes_between_members_as_percent_of_their_mean_size": 0.0}}}, {"quantity": "the energy of the change from the bare film, against free HF and H2O at 0 K, in eV for each (O replaced by 2 F)", "methods_and_checks": ["Single points, in VASP unless another code is named, on r²SCAN+rVV10 structures that the learned potential PET-MAD searched, at 0 K with static nuclei. One-shot HSE06 is HSE06's energy and levels on r²SCAN+rVV10's orbitals, without self-consistency. It hasn't been checked against measurements. A search with twice the effort, from another seed, found a lower form, by over 0.02 J/m², in 3 of 34 films with an ending or moved ions that keep their phase. The largest gain was 0.09 J/m², or 8% of their mean surface energy. The records give the forms so found, but a film with no such start may have missed as much."], "members": [{"member": "2 layers", "note": "It has left its phase, as it was cut.", "r²SCAN+rVV10": -1.908, "r²SCAN": -1.869, "PBEsol": -1.636, "LDA": -1.893, "one-shot HSE06": -1.707, "HSE06": -1.709}, {"member": "3 layers", "note": "A film that we count as having left this phase is 0.06 J/m² lower in r²SCAN+rVV10. It was cut through a plane of cations, which left at least one face grooved or stepped, with its outer plane only partly filled. Its layers here are equal groups of cations in order of their heights as cut, and one may span two planes. It's so thin that our marks say little about its phase. It lies on another cut of the crystal than the one that breaks the fewest bonds, on which it ended higher or left its phase. Like films may lie on either cut, and a difference between them can be mainly due to that. The bare film that its change counts from lies on another cut of the crystal, so that change includes rearranging the film from one cut to the other. The bare film that its change counts from is only metastable, 0.02 J/m² over one that has left the phase, in r²SCAN+rVV10.", "r²SCAN+rVV10": -1.831, "r²SCAN": -1.804, "PBEsol": -1.598, "LDA": -1.819, "one-shot HSE06": -1.662, "HSE06": -1.664}, {"member": "5 layers", "note": "A film that we count as having left this phase is 0.09 J/m² lower in r²SCAN+rVV10. The lowest form with which it passes our marks differs from those of the like films of HfO2 and ZrO2. The bare film that its change counts from is only metastable, 0.03 J/m² over one that has left the phase, in r²SCAN+rVV10.", "r²SCAN+rVV10": -1.829, "r²SCAN": -1.773, "PBEsol": -1.534, "LDA": -1.815, "one-shot HSE06": -1.548}, {"member": "8 layers", "note": "A film that we count as having left this phase is 0.16 J/m² lower in r²SCAN+rVV10. Any faces with which it leaves its phase are passed over, so its faces needn't be those that it has at other thicknesses. It was cut through a plane of cations, which left at least one face grooved or stepped, with its outer plane only partly filled. Its layers here are equal groups of cations in order of their heights as cut, and one may span two planes. It lies on another cut of the crystal than the one that breaks the fewest bonds, on which it ended higher or left its phase. Like films may lie on either cut, and a difference between them can be mainly due to that. The bare film that its change counts from lies on another cut of the crystal, so that change includes rearranging the film from one cut to the other.", "r²SCAN+rVV10": -1.797, "r²SCAN": -1.77, "PBEsol": -1.569, "LDA": -1.799, "one-shot HSE06": -1.628}], "agreement": {"margin": 0.03, "all methods": {"on_each_member's_sign": {"agree": 4, "disagree": 0}, "on_each_pair's_order": {"agree": 3, "disagree": 1, "too_close_to_tell": 2}}, "r²SCAN against r²SCAN+rVV10": {"on_each_member's_sign": {"agree": 4, "disagree": 0}, "on_each_pair's_order": {"agree": 4, "disagree": 0, "too_close_to_tell": 2}, "mean_difference": 0.0372, "mean_absolute_difference_as_percent_of_the_mean_size": 2.0, "mean_absolute_difference_in_changes_between_members_as_percent_of_their_mean_size": 29.6}, "PBEsol against r²SCAN+rVV10": {"on_each_member's_sign": {"agree": 4, "disagree": 0}, "on_each_pair's_order": {"agree": 3, "disagree": 1, "too_close_to_tell": 2}, "mean_difference": 0.257, "mean_absolute_difference_as_percent_of_the_mean_size": 14.0, "mean_absolute_difference_in_changes_between_members_as_percent_of_their_mean_size": 71.6}, "LDA against r²SCAN+rVV10": {"on_each_member's_sign": {"agree": 4, "disagree": 0}, "on_each_pair's_order": {"agree": 3, "disagree": 0, "too_close_to_tell": 3}, "mean_difference": 0.00975, "mean_absolute_difference_as_percent_of_the_mean_size": 0.6, "mean_absolute_difference_in_changes_between_members_as_percent_of_their_mean_size": 15.8}, "one-shot HSE06 against r²SCAN+rVV10": {"on_each_member's_sign": {"agree": 4, "disagree": 0}, "on_each_pair's_order": {"agree": 4, "disagree": 1, "too_close_to_tell": 1}, "mean_difference": 0.205, "mean_absolute_difference_as_percent_of_the_mean_size": 11.1, "mean_absolute_difference_in_changes_between_members_as_percent_of_their_mean_size": 109.9}, "HSE06 against r²SCAN+rVV10": {"on_each_member's_sign": {"agree": 2, "disagree": 0}, "on_each_pair's_order": {"agree": 1, "disagree": 0}, "mean_difference": 0.183, "mean_absolute_difference_as_percent_of_the_mean_size": 9.8, "mean_absolute_difference_in_changes_between_members_as_percent_of_their_mean_size": 41.6}}}, {"quantity": "the mean surface stress, in N/m", "methods_and_checks": ["Single points, in VASP unless another code is named, on r²SCAN+rVV10 structures that the learned potential PET-MAD searched, at 0 K with static nuclei. One-shot HSE06 is HSE06's energy and levels on r²SCAN+rVV10's orbitals, without self-consistency. It hasn't been checked against measurements. A search with twice the effort, from another seed, found a lower form, by over 0.02 J/m², in 3 of 34 films with an ending or moved ions that keep their phase. The largest gain was 0.09 J/m², or 8% of their mean surface energy. The records give the forms so found, but a film with no such start may have missed as much."], "members": [{"member": "2 layers", "note": "It has left its phase, as it was cut."}, {"member": "3 layers", "note": "A film that we count as having left this phase is 0.06 J/m² lower in r²SCAN+rVV10. It was cut through a plane of cations, which left at least one face grooved or stepped, with its outer plane only partly filled. Its layers here are equal groups of cations in order of their heights as cut, and one may span two planes. It's so thin that our marks say little about its phase. It lies on another cut of the crystal than the one that breaks the fewest bonds, on which it ended higher or left its phase. Like films may lie on either cut, and a difference between them can be mainly due to that. The bare film that its change counts from lies on another cut of the crystal, so that change includes rearranging the film from one cut to the other. The bare film that its change counts from is only metastable, 0.02 J/m² over one that has left the phase, in r²SCAN+rVV10.", "r²SCAN+rVV10": -1.28}, {"member": "5 layers", "note": "A film that we count as having left this phase is 0.09 J/m² lower in r²SCAN+rVV10. The lowest form with which it passes our marks differs from those of the like films of HfO2 and ZrO2. The bare film that its change counts from is only metastable, 0.03 J/m² over one that has left the phase, in r²SCAN+rVV10.", "r²SCAN+rVV10": -0.13}, {"member": "8 layers", "note": "A film that we count as having left this phase is 0.16 J/m² lower in r²SCAN+rVV10. Any faces with which it leaves its phase are passed over, so its faces needn't be those that it has at other thicknesses. It was cut through a plane of cations, which left at least one face grooved or stepped, with its outer plane only partly filled. Its layers here are equal groups of cations in order of their heights as cut, and one may span two planes. It lies on another cut of the crystal than the one that breaks the fewest bonds, on which it ended higher or left its phase. Like films may lie on either cut, and a difference between them can be mainly due to that. The bare film that its change counts from lies on another cut of the crystal, so that change includes rearranging the film from one cut to the other.", "r²SCAN+rVV10": -1.97}]}]}